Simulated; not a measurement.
{"formula": "YMg5Ag", "space_group": "Cmcm", "property": "optical response and colour of a metal", "method": {"name": "r²SCAN", "program": "dft", "known_error": "In our tests on 21 metals, its reflectance near 633 nm missed the measured one by 4 percentage points in the median, but by 19 to 28 in copper, TiN and AuAl₂, and in an earlier test by 38 in VN."}, "notes": ["The spectrum is that of independent particles, without local fields or spin–orbit coupling. The free electrons' damping isn't calculated, but taken as 0.1 eV. The transitions between bands are smeared by 0.1 eV, and their lifetimes, which would smooth peaks and dips, are left out.", "A reflectance is a flat surface's at normal incidence, and the colour is that of its mirror reflection in daylight. They and ε are means over polarisations. The film is free-standing and has that mean ε, and the sunlight is AM1.5G. The sphere is far smaller than the wavelength, and a value for a range is a mean over photon energy. The dip is the lowest clear local minimum from 390 to 750 nm, and its place is only rough.", "The lowest plasmon is taken as the first energy at which ε₁ rises through zero with an ε₂ under 2, or under 5 if that zero is sharp. The strongest peak of energy loss can lie far higher. Over 8 eV ε₁ often grazes zero, so the plasmon can be many eV wide, and another zero could have counted. Its energy hasn't been tested against measurement."], "values": {"unscreened_plasma_energy_of_free_electrons_eV": 3.81, "least_unscreened_plasma_energy_over_polarisations_eV": 3.38, "polarisation_of_plasmon_and_onset": "along a", "lowest_plasmon_eV": 11.0, "interband_onset_eV": null, "reflectance_percent": {"450 nm": 68, "550 nm": 72, "633 nm": 73, "650 nm": 73}, "permittivity_at_633_nm": {"ε1": -16, "ε2": 18}, "dip_in_reflectance": {"wavelength_nm": 430, "reflectance_percent": 67}, "interband_ε2": {"0.5 eV": 106, "0.75 eV": 84, "1 eV": 61, "1.25 eV": 43, "1.5 eV": 26, "2 eV": 18, "3 eV": 9.0, "5 eV": 2.0}, "plasmonic_quality_−ε1/ε2_at_633_nm": 0.86, "colour_CIELAB": {"L*": 88, "a*": 0, "b*": 3, "C*": 3}, "sunlight_absorbed_by_an_opaque_piece_percent": 26, "daylight_through_a_10_nm_film_percent": 24, "width_of_hyperbolic_range_eV": 0.0, "absorption_of_a_small_sphere_in_water_um2_per_um3": {"400 to 700 nm": 15, "700 to 1350 nm": 3.2}, "mean_interband_ε2_from_800_to_2500_nm": 61}, "structure": {"cell": {"a": 4.676, "b": 10.315, "c": 13.238}, "sites": [["Y", "4c", 0, 0.13, 0.25], ["Mg", "4a", 0, 0, 0], ["Mg", "8f", 0, 0.2898, 0.5707], ["Mg", "8f", 0, 0.4221, 0.1368], ["Ag", "4c", 0, 0.8405, 0.25]], "relaxed_in": "r²SCAN", "starting_structure": "a guess, made by putting other elements into another crystal's structure, and relaxing or resizing it with learned potentials"}, "ground_state": {"method": "r²SCAN", "program": "dft", "energy_above_hull_meV_per_atom": 1, "magnetic_order": "none"}, "notes_on_the_results": {"notes": ["The free electrons' plasma energy is 3.81 eV (4.4 along a, 3.5 along b and 3.4 along c). The plasmon is given for light polarised along a, where the crystal conducts best. With the transitions between bands, the lowest plasmon lies at 11.00 eV, where that polarisation's ε₁ rises through zero and ε₂, with the free electrons' part, is 0.32.", "For light polarised along a, the ε₂ of the transitions between bands is already over 1 at 0.3 eV, the lowest energy that is looked at, so no onset is given. A clear window, in which it stays under 1 just above the plasmon, is looked for only where the plasmon lies under 5 eV.", "At 633 nm, by axis, ε is −13 + 17i along a, −20 + 14i along b and −14 + 25i along c. Depending on the polarisation, it reflects 69% along a, 80% along b and 69% along c, a contrast of 10 points by the unrounded values.", "The absorption of a small sphere of it in water has no strong, clear peak between 0.5 and 5 eV, but rises to 247 μm² per μm³ by 5 eV. The sphere's plasmon needs ε₁ near −3.5 and a small ε₂."]}, "run_times": {"this_property": ["r²SCAN single point with independent-particle optics (14 atoms, 240 k-points, 120-point k-mesh for the optics, 182 bands, k·p interpolation between the k-points): 49 s on 16 vCPUs (AMD EPYC)."]}}